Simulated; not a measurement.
{"formula": "MoNi4Rh", "space_group": "F-43m", "property": "optical response and colour of a metal", "method": {"name": "r²SCAN", "program": "dft", "known_error": "In our tests on 21 metals, its reflectance near 633 nm missed the measured one by 4 percentage points in the median, but by 19 to 28 in copper, TiN and AuAl₂, and in an earlier test by 38 in VN."}, "notes": ["The spectrum is that of independent particles, without local fields or spin–orbit coupling. The free electrons' damping isn't calculated, but taken as 0.1 eV. The transitions between bands are smeared by 0.1 eV, and their lifetimes, which would smooth peaks and dips, are left out.", "A reflectance is a flat surface's at normal incidence, and the colour is that of its mirror reflection in daylight. They and ε are means over polarisations. The film is free-standing and has that mean ε, and the sunlight is AM1.5G. The sphere is far smaller than the wavelength, and a value for a range is a mean over photon energy.", "These are the figures of the magnetic order that is given, and can change much with that order. The plasma energy and colour can be far off if the moments are false.", "The lowest plasmon is taken as the first energy at which ε₁ rises through zero with an ε₂ under 2, or under 5 if that zero is sharp. The strongest peak of energy loss can lie far higher. Over 8 eV ε₁ often grazes zero, so the plasmon can be many eV wide, and another zero could have counted. Its energy hasn't been tested against measurement."], "caution": "The crystal's structure or ground state is in some doubt; see the notes after the results.", "values": {"unscreened_plasma_energy_of_free_electrons_eV": 3.08, "lowest_plasmon_eV": 9.4, "interband_onset_eV": null, "reflectance_percent": {"450 nm": 64, "550 nm": 73, "633 nm": 74, "650 nm": 73}, "permittivity_at_633_nm": {"ε1": -20, "ε2": 44}, "interband_ε2": {"0.5 eV": 121, "0.75 eV": 100, "1 eV": 85, "1.25 eV": 81, "1.5 eV": 61, "2 eV": 41, "3 eV": 19, "5 eV": 5.8}, "plasmonic_quality_−ε1/ε2_at_633_nm": 0.46, "colour_CIELAB": {"L*": 88, "a*": 0, "b*": 7, "C*": 7}, "sunlight_absorbed_by_an_opaque_piece_percent": 29, "daylight_through_a_10_nm_film_percent": 12, "absorption_of_a_small_sphere_in_water_um2_per_um3": {"400 to 700 nm": 9.7, "700 to 1350 nm": 2.1}, "mean_interband_ε2_from_800_to_2500_nm": 90}, "structure": {"cell": {"a": 6.546}, "sites": [["Mo", "4a", 0, 0, 0], ["Ni", "16e", 0.6248, 0.6248, 0.6248], ["Rh", "4c", 0.25, 0.25, 0.25]], "relaxed_in": "r²SCAN", "starting_structure": "a calculated one from the Alexandria database"}, "ground_state": {"method": "r²SCAN", "program": "dft", "energy_above_hull_meV_per_atom": 41, "magnetic_order": "ferromagnetic"}, "notes_on_the_results": {"notes": ["The mean ε₁ first rises through zero at 0.24 eV, but with an ε₂ of 128 that is too damped to count as a plasmon. The lowest zero that is sharp, or has little loss, is the plasmon at 9.40 eV.", "Up to 8 eV, the mean ε₂ of the transitions between bands has a local peak of 123 at 0.6 eV. It is already over 1 at 0.3 eV, the lowest energy that is looked at, so no onset is given. A clear window, in which it stays under 1 just above the plasmon, is looked for only where the plasmon lies under 5 eV.", "Between 0.5 and 5 eV, a small sphere of it in water absorbs with its most prominent peak at 3.40 eV, where its cross-section for each volume is 20 μm² per μm³ and ε is −6.7 + 18i. By 5 eV that cross-section has risen further, to 65. The sphere's plasmon needs ε₁ near −3.5 and a small ε₂.", "The remaining notes are on the crystal's structure and ground state.", "DFT often gives a metal weak moments that the real one lacks, so this one's may not be real."]}, "run_times": {"this_property": ["r²SCAN single point with independent-particle optics (6 atoms, 12×12×12 k-mesh, 107 bands, k·p interpolation between the k-points, spin-polarised): 2.2 min on 4 vCPUs (AMD EPYC)."]}}